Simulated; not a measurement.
{"formula": "K2LaCeTe4", "space_group": "P2/m", "property": "orbital make-up of the electronic states", "method": {"name": "r²SCAN+rVV10, with Löwdin's projections of the states", "program": "our DFT code", "known_error": "In our tests on 61 crystals, our DFT code and VASP agreed within 0.05 eV on a centre and 1 point on a share nine times in ten, but another choice of orbitals often changes a share by 10 to 60% of itself, and typically moves a centre by 0.1 eV, or by 0.3 for an early metal's d and 0.7 for a metal's p."}, "notes": ["Our DFT code projects the states on free atoms' orbitals, made orthogonal by Löwdin's method, and our own script averages over energy, so counts and shares are approximate.", "A shell's centre is the mean energy of the middle 80% of its filled states, over all its element's atoms, and its marks are the means around their 10% and 90% points. Its count includes its share of the bonds, so a formally empty shell has one too.", "Energies are from the valence-band top, and states are counted down to −12 eV, or −17 for K 3p, La 5d, Ce 5d, Te 5s and Te 5p. A shell may have gaps between its marks, so its centre is a mean and needn't be a level. Weight in a distant band can pull a mark far out, and the centre too.", "The shares of the highest filled and the lowest empty state are means over any states that are degenerate with them. Those within 0.3 eV can differ, since a flatter band nearby can outweigh that state.", "The rest of the states lies in shells that aren't named, such as most elements' outer s, or in no orbital, as between the atoms. Most metals' empty p shells aren't projected on, so their neighbours' counts and shares take in part of that weight.", "The d shells of La and Ce are wide enough to take in part of the neighbours' states, so their weight in the filled states can be too high.", "The f shell of La is empty in the free atom, so its count is mixed in from other states, and its weight in the filled states depends much on the projection.", "These states are calculated without spin–orbit coupling, which would split Ce 4f and Te 5p.", "The remaining notes are on the crystal's structure and ground state.", "r²SCAN leaves the 4f electron of trivalent Ce at the Fermi level, which can make an insulator a metal. A partly filled 4f shell has several states in r²SCAN, and a calculation can end in one that is up to 0.1 eV per atom above the lowest.", "r²SCAN+rVV10 can choose the wrong magnetic order, or give one to a crystal that really has none."], "caution": "The crystal's structure or ground state is in some doubt; see the notes after the results.", "values": {"filled_shells": {"K 3p": {"electrons_per_atom": 6.0, "centre_eV": -14.14, "lower_mark_eV": -14.2, "upper_mark_eV": -14.1}, "La 5d": {"electrons_per_atom": 1.8, "centre_eV": null, "lower_mark_eV": null, "upper_mark_eV": -1.7}, "La 4f": {"electrons_per_atom": 0.2, "centre_eV": -1.48, "lower_mark_eV": -3.5, "upper_mark_eV": -1.0}, "Ce 5d": {"electrons_per_atom": 1.8, "centre_eV": null, "lower_mark_eV": null, "upper_mark_eV": -1.7}, "Ce 4f": {"electrons_per_atom": 1.2, "centre_eV": -0.16, "lower_mark_eV": -1.4, "upper_mark_eV": 0.0}, "Te 5s": {"electrons_per_atom": 1.7, "centre_eV": -10.39, "lower_mark_eV": -10.6, "upper_mark_eV": -10.2}, "Te 5p": {"electrons_per_atom": 4.8, "centre_eV": -1.99, "lower_mark_eV": -2.9, "upper_mark_eV": -1.2}}, "shares_within_0.3_eV_of_the_valence_band_top_percent": {"Ce 4f": 99}, "shares_within_0.3_eV_of_the_conduction_band_bottom_percent": {"Ce 4f": 87, "La 5d": 5, "Ce 5d": 3, "Te 5p": 3, "La 4f": 1, "the rest": 2}, "shares_of_the_highest_filled_state_percent": {"Ce 4f": 100}, "shares_of_the_lowest_empty_state_percent": {"Ce 4f": 90, "Ce 5d": 4, "La 5d": 3, "Te 5p": 1, "La 4f": 1, "the rest": 2}}, "structure": {"cell": {"a": 8.081, "b": 4.666, "c": 8.51, "beta": 108.45}, "sites": [["K", "1a", 0, 0, 0], ["K", "1e", 0.5, 0.5, 0], ["La", "1f", 0, 0.5, 0.5], ["Ce", "1g", 0.5, 0, 0.5], ["Te", "2m", 0.2421, 0, 0.7202], ["Te", "2n", 0.2624, 0.5, 0.281]], "relaxed_in": "r²SCAN+rVV10", "starting_structure": "a calculated one from the Alexandria database"}, "ground_state": {"method": "r²SCAN+rVV10", "program": "our DFT code", "energy_above_hull_meV_per_atom": 0, "magnetic_order": "antiferromagnetic"}, "notes_on_the_results": {"notes": ["Part of La 5d lies far down, among the s bands, which pull its lower mark down to −8.8 eV, and can pull its centre too, which comes out at −2.75 eV, so neither is given as a value.", "Part of Ce 5d lies far down, among the s bands, which pull its lower mark down to −8.8 eV, and can pull its centre too, which comes out at −2.75 eV, so neither is given as a value.", "The highest energy at which K 3p holds most of the states is −14.05 eV, and the next band begins 3.10 eV above that.", "The remaining notes are on the crystal's structure and ground state.", "Beside the open 4f shell of trivalent Ce, the gap in r²SCAN+rVV10 usually opens at the 4f levels, and one of this size was typically a third of HSE06's in our tests."]}, "run_times": {"this_property": ["Our DFT code, r²SCAN+rVV10 single point with density of states (16 atoms, 36 k-points, 336-point k-mesh for the density of states, spin-polarised): 3.5 min on 16 vCPUs (Intel Xeon)."]}}